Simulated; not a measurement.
{"formula": "CdZn4Se5", "space_group": "R3m", "property": "band gap under pressure", "method": {"name": "r²SCAN, from cells of slightly less and more volume with the shape and atoms relaxed, at 0 K", "program": "dft", "known_error": "In our tests of r²SCAN on nine mostly stiff crystals without moments, the gap's dE/d ln V was on average 1.0 eV from the measured one and its dE/dP 7 meV per GPa, though a soft crystal's error per GPa can be many times that."}, "notes": ["The remaining notes are on the crystal's structure and ground state.", "The gap in r²SCAN is typically 20 to 30% too narrow, by our tests."], "caution": "The crystal's structure or ground state is in some doubt; see the notes after the results.", "values": {"gap_slope_with_pressure_meV_per_GPa": 45.2, "gap_slope_with_log_volume_eV": -2.77, "least_direct_gap_slope_with_log_volume_eV": -2.77, "hydrostatic_bulk_modulus_GPa": 61.4}, "structure": {"cell": {"a": 4.061, "c": 50.14}, "sites": [["Cd", "3a", 0, 0, 0], ["Zn", "3a", 0, 0, 0.1979], ["Zn", "3a", 0, 0, 0.4018], ["Zn", "3a", 0, 0, 0.5958], ["Zn", "3a", 0, 0, 0.7998], ["Se", "3a", 0, 0, 0.0526], ["Se", "3a", 0, 0, 0.2468], ["Se", "3a", 0, 0, 0.4507], ["Se", "3a", 0, 0, 0.6445], ["Se", "3a", 0, 0, 0.8487]], "relaxed_in": "r²SCAN", "starting_structure": "a calculated one from the Alexandria database"}, "ground_state": {"method": "r²SCAN", "program": "dft", "energy_above_hull_meV_per_atom": 17, "band_gap_eV": 1.4, "magnetic_order": "none"}, "notes_on_the_results": {"notes": ["With 2% less and more volume (steps of 0.02 in ln V), and the shape and atoms relaxed, the pressure changes by +1.28 and −1.17 GPa, which is a bulk modulus of 61.4 GPa. Each 1% of volume changes a by 0.35% and c by 0.30%.", "The r²SCAN gap changes by +56 meV when squeezed and by −55 meV when stretched, so dE/d ln V is −2.77 eV and dE/dP is 45.2 meV per GPa.", "The gap stays direct, so the least direct gap has nearly the same slope.", "The remaining notes are on the crystal's structure and ground state.", "Another structure of this formula, one from the Materials Project in space group I-4m2, lies 8 meV per atom below the crystal."]}, "run_times": {"this_property": ["r²SCAN relaxation in a fixed cell, 5 runs (10 atoms, 196 k-points): from 9 s (1 step) to 28 s (5 steps) on 16 vCPUs (AMD EPYC), summing to 82 s.", "r²SCAN single point with band energies, 3 runs (10 atoms, 49 k-points, bands at 19 k-points): 20 to 21 s each on 4 vCPUs (AMD EPYC), summing to 62 s.", "Together these used 26 vCPU-minutes."]}}